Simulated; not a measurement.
{"formula": "Mg16Al12P", "space_group": "R3m", "property": "plasma frequency and Fermi velocity", "method": {"name": "r²SCAN", "program": "The DFT code and BoltzTraP2 26.3.1", "known_error": "In our tests on 28 metals, its plasma frequencies missed the measured ones by 13% in the median and were mostly too high, most of all in the magnets Fe and FeSn, at 1.7 and 2.6 times the measured."}, "notes": ["BoltzTraP2 interpolated the bands from 7106 irreducible k-points. The sums over the Fermi surface are at 300 K, without spin–orbit coupling. The plasma frequency is Drude's, unscreened. All electrons are taken to have one mean free path λ, which isn't calculated. Correlations that make electrons heavier are left out."], "structure": {"cell": {"a": 14.654, "c": 9.124}, "sites": [["Mg", "3a", 0, 0, 0], ["Mg", "9b", 0.0951, 0.9049, 0.4885], ["Mg", "9b", 0.1165, 0.8835, 0.8878], ["Mg", "9b", 0.1982, 0.8018, 0.1203], ["Mg", "18c", 0.0417, 0.3601, 0.3657], ["Al", "9b", 0.2073, 0.7927, 0.6103], ["Al", "9b", 0.2703, 0.7297, 0.3756], ["Al", "18c", 0.1489, 0.4821, 0.8529], ["P", "3a", 0, 0, 0.2854]], "relaxed_in": "r²SCAN", "starting_structure": "a calculated one from the Materials Project"}, "values": {"plasma_frequency_eV": 3.21, "rms_fermi_velocity_1e5_m_per_s": 4.51, "resistivity_times_mean_free_path_1e-16_ohm_m2": 24.3, "lowest_plasma_frequency_eV": 3.06, "highest_plasma_frequency_eV": 3.29, "resistivity_times_mean_free_path_along_best_axis_1e-16_ohm_m2": 23.1, "resistivity_times_mean_free_path_along_worst_axis_1e-16_ohm_m2": 27.4}, "ground_state": {"method": "r²SCAN", "program": "dft", "energy_above_hull_meV_per_atom": 83, "magnetic_order": "none"}, "notes_on_the_results": {"notes": ["The plasma frequency is 3.29 eV in the ab plane and 3.06 along c, with a root mean square of 3.21. On their own k-mesh, these sums have 0.38 states per eV and atom at the Fermi level.", "The resistivity times λ is 23.1 × 10⁻¹⁶ Ω m² in the ab plane and 27.4 along c, with a harmonic mean of 24.3."]}, "run_times": {"this_property": ["r²SCAN single point with band energies, 20 runs (29 atoms, 5×5×5 k-mesh): from 16 s (bands at 26 k-points) to 6.2 min (bands at 1,185 k-points) on 16 vCPUs, summing to 54 min.", "BoltzTraP2, band interpolation and Boltzmann transport, 6 runs (29 atoms, 11 bands): from 5 s (26 irreducible k-points) to 62 s (2,496 irreducible k-points) on 4 vCPUs (AMD EPYC), summing to 1.7 min.", "BoltzTraP2, band interpolation and Boltzmann transport (29 atoms, 11 bands, 7,106 irreducible k-points): 6.1 min on 32 vCPUs (AMD EPYC).", "Together these used 18 vCPU-hours."]}}